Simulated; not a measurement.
{"formula": "Ca2AlVO6", "space_group": "C2/m", "property": "elastic stiffness", "method": {"name": "r²SCAN, from the stresses under small strains with the atoms relaxed, at 0 K", "program": "dft", "known_error": "In our tests of r²SCAN on semiconductors and insulators without moments, the bulk modulus was typically 6% from the measured one (167 crystals), and the shear modulus 4%, mostly too high (57)."}, "notes": ["The remaining notes are on the crystal's structure and ground state.", "The gap in r²SCAN is typically 20 to 30% too narrow, by our tests."], "caution": "Some of these results are doubtful; see the notes after them.", "structure": {"cell": {"a": 9.081, "b": 5.256, "c": 5.283, "beta": 125.52}, "sites": [["Ca", "4i", 0.2503, 0, 0.7447], ["Al", "2a", 0, 0, 0], ["V", "2d", 0, 0.5, 0.5], ["O", "4i", 0.2517, 0, 0.1882], ["O", "8j", 0.0335, 0.2509, 0.2851]], "relaxed_in": "r²SCAN", "starting_structure": "a calculated one from the Alexandria database"}, "values": {"bulk_modulus_GPa": null, "shear_modulus_GPa": null, "young_modulus_GPa": null, "poisson_ratio": null, "elastically_stable": null, "elastic_constants_GPa": null, "density_g_per_cm3": 4.11}, "ground_state": {"method": "r²SCAN", "program": "dft", "energy_above_hull_meV_per_atom": 49, "magnetic_order": "none"}, "notes_on_the_results": {"notes": ["A strain of about 1% moves atoms by up to 0.31 Å, too far for the stresses to be taken as linear in it, so there are no reliable elastic constants. The crystal is very soft along that motion, or unstable. Atoms of the site O2, counting that element's sites in the structure's order, move furthest, one of them roughly along [110], under the strain ε₅ = +1.5%, ε₆ = −1.5% (x along a and y in the plane of a and b).", "A linear fit to the stresses all the same gives, in GPa, C₁₁ = 369, C₁₂ = 109, C₁₃ = 122, C₂₂ = 361, C₂₃ = 107, C₃₃ = 382, C₄₄ = 54.4, C₅₅ = 82.0, C₆₆ = 69.1, C₁₅ = −39.1, C₂₅ = 16.3, C₃₅ = 7.5, C₄₆ = 25.9 (atoms relaxed under strains of about 1%, x along a and y in the plane of a and b). Hill's mean of those gives a bulk modulus of 199 GPa and a shear modulus of 82.3 GPa. These numbers may be far off, and don't count as results."]}, "run_times": {"this_property": ["r²SCAN relaxation in a fixed cell for the elastic constants, 8 runs (10 atoms, 192 k-points): from 7 s (3 steps) to 31 s (10 steps) on 16 vCPUs (AMD EPYC), summing to 1.9 min."]}}